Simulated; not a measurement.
{"material": "amorphous SiO₂/largely crystalline HfO₂ with an oxide layer of 50% Sn and 50% Sr", "family": "dipole layers between amorphous silica and largely crystalline hafnia", "design": {"dopant": "Sr", "codopant": "Sn", "share": 50}, "added_cations_1e14_per_cm2": {"Sn": 3.63, "Sr": 3.63}, "method": "Learned potentials made this structure. NEP89 quenched the two films, and PET-MAD relaxed them, and then, with every mass set to 25 u, melted the middle of the stack at 5000 K, held it at 3200 K for 4.5 ps, cooled it to 1400 K in 9 ps and then to 100 K, and relaxed it. r²SCAN at 500 eV (PAW, Γ point, dipole correction) then relaxed it for up to 12 steps, towards 0.12 eV/Å. Atoms tagged 0 stayed where the potentials put them, and those tagged 2 moved as one body. The undoped stacks' and crystalline oxides' values were calculated beforehand in the DFT code, with the same PAW files. A threshold shift is the vacuum step of a blank, which is the same stack with a layer of HfO₂, less this stack's.", "check_against_measurements": "This method missed its check: for six elements, differences between mean shifts were 0.32 V off, where 0.25 was allowed and predicting no change gives 0.44. That supports a large change's direction, and not its size. The other quantities are unchecked. No measured shift was compared for Sn. Measured with Sr alone, in other stacks: the most negative of five caps of unknown dose (Kirsch et al., Applied Physics Letters, 2008), whose shifts were 0.25 to 0.6 V in size (Sivasubramani et al., VLSI Symposium 2007).", "limits": "There is no silicon channel, gate metal or fixed charge, and the layer was put at the interface by hand. The potentials have no explicit long-range electrostatics. PET-MAD's energies favour large dipoles more than r²SCAN's do, so it probably exaggerates differences between layers. The slab's free faces can set its gap. The melt's height is fixed by an assumed volume for each oxide, which the added thickness mostly repeats.", "note": "This is one small glass. Its step scatters from glass to glass by 0.6 to 1.2 V, depending on the layer, so only the mean of many is a prediction. A state's shares are as the DFT code divides it among the atoms, and another division would give other shares.", "zero_of_the_shifts": "The blank only adds HfO₂ to HfO₂, which should shift nothing, yet its vacuum step lies 0.26 ± 0.05 V from that of the stack with no layer, for an unknown cause. So the zero of these shifts is unsure by about that much, and those from the blank were mostly more negative than the measured ones.", "threshold_shift_of_all_cells_V": {"mean": -0.624, "standard_error": 0.077, "cells": 123, "mean_from_the_stack_with_no_layer": -0.378}, "r2SCAN": {"vacuum_step_hafnia_less_silica_eV": -0.582, "slab_gap_eV": 2.222, "highest_filled_state_shares": {"O": 0.93, "Si": 0.01, "Hf": 0.03, "Sn": 0.0, "Sr": 0.03}, "lowest_empty_state_shares": {"O": 0.56, "Si": 0.03, "Hf": 0.02, "Sn": 0.37, "Sr": 0.01}, "threshold_shift_V": -1.314, "largest_force_left_eV_per_angstrom": 0.114, "dopants": {"Sn": {"effective_coordination_number": 4.67, "oxygen_bond_angstrom": 2.008, "share_of_its_oxygens_on_Si": 0.69, "share_of_its_oxygens_on_Hf": 0.19}, "Sr": {"effective_coordination_number": 5.57, "oxygen_bond_angstrom": 2.527, "share_of_its_oxygens_on_Si": 0.67, "share_of_its_oxygens_on_Hf": 0.46}}, "Si_O_Si_bridges": 39, "oxygens_on_one_Si": 18, "O_O_bonds": 0}, "structure_from_the_learned_potentials": {"cell_angstrom": [10.5, 10.5, 29.0], "elements": "O O O O Si Si O Si Si Si Si O O Si O O O O Si O O O Si O O O Si Si O Si Si Si Si O O O O Si O O O Si O Si O O O O Si O O O O O O Si Si O Si O O O O O Si O O O O Si O O Hf O O O O O O O O O O O O O O Hf O Hf O Hf O O Hf O O O O O Hf Hf O Hf O O O O O Hf O Hf Hf Hf O Hf O Hf O Hf O O O O O O Hf Hf Hf O Hf O O O Hf Hf Hf O O O O Hf Hf O Sn Sr Sn O O O Sn Sr O O O Sr Sn Sr O O O O O O", "tags": "11100110101111110100100100100100010101110111101110000011010011101010010111211112112221122211221212112121222222211222121212121112221211212112111211111111111111111111", "positions_angstrom": [[1.669, 3.994, 14.097], [8.951, 8.01, 17.974], [1.825, 0.78, 9.794], [1.158, 9.436, 7.286], [10.282, 9.322, 8.092], [6.203, 4.605, 14.108], [2.885, 8.338, 12.282], [3.871, 9.848, 6.6], [2.348, 4.207, 12.599], [7.702, 5.45, 6.551], [3.344, 0.383, 9.367], [4.192, 6.876, 10.716], [1.535, 6.608, 10.533], [5.849, 0.189, 15.777], [5.338, 9.227, 12.5], [3.505, 3.184, 12.325], [6.388, 6.367, 6.352], [9.82, 1.043, 10.92], [8.786, 3.986, 8.944], [4.925, 8.612, 6.43], [10.222, 4.671, 9.337], [4.45, 1.598, 8.921], [5.206, 7.167, 7.113], [3.446, 0.415, 13.1], [5.641, 7.363, 8.678], [8.546, 9.056, 5.512], [2.813, 6.892, 11.528], [4.771, 2.083, 7.408], [7.656, 3.997, 5.817], [1.179, 5.094, 9.962], [1.164, 9.407, 5.674], [3.706, 4.853, 8.008], [9.131, 0.048, 5.915], [4.916, 4.916, 9.192], [3.899, 6.18, 7.072], [7.993, 3.576, 10.34], [9.299, 10.493, 7.544], [8.053, 3.849, 11.964], [7.66, 8.713, 13.27], [6.482, 6.194, 13.829], [9.624, 7.906, 7.631], [8.89, 1.063, 12.252], [9.536, 8.377, 15.347], [6.699, 9.94, 12.999], [4.035, 10.323, 10.702], [0.422, 7.996, 5.266], [1.011, 9.946, 12.045], [6.796, 6.351, 10.861], [5.48, 6.338, 9.921], [3.931, 3.467, 7.176], [6.352, 2.299, 7.276], [4.395, 0.877, 6.365], [0.125, 0.099, 5.208], [2.744, 9.601, 5.415], [5.854, 1.586, 16.535], [0.582, 0.044, 10.642], [9.46, 7.758, 5.996], [0.008, 6.191, 16.589], [7.792, 2.586, 6.622], [8.871, 6.288, 5.775], [8.832, 5.117, 12.52], [8.793, 2.609, 12.689], [5.94, 4.624, 17.679], [8.246, 1.367, 5.633], [3.813, 9.652, 12.176], [8.867, 2.793, 7.833], [4.691, 4.441, 14.608], [2.251, 5.004, 8.707], [7.91, 5.144, 8.157], [9.288, 7.242, 16.482], [3.472, 9.816, 8.188], [0.012, 9.386, 9.661], [2.004, 2.332, 18.356], [3.55, 8.12, 17.958], [1.583, 9.47, 23.789], [3.36, 0.682, 18.241], [1.207, 9.822, 14.954], [2.868, 5.913, 16.279], [7.897, 6.408, 16.41], [6.826, 5.972, 23.792], [3.295, 9.381, 20.208], [3.248, 5.965, 19.643], [1.898, 7.72, 21.972], [9.641, 9.475, 23.739], [9.637, 5.979, 23.747], [9.835, 7.468, 12.531], [0.605, 2.385, 19.829], [5.678, 0.722, 23.36], [4.428, 4.229, 21.779], [8.27, 5.976, 22.27], [5.765, 9.732, 19.578], [4.624, 7.672, 19.584], [4.428, 0.722, 21.774], [7.154, 4.224, 21.976], [7.293, 5.922, 18.451], [7.152, 0.724, 21.976], [5.77, 5.868, 19.902], [4.384, 5.982, 23.737], [0.484, 5.883, 19.739], [0.79, 0.612, 17.97], [5.682, 4.224, 23.364], [4.696, 0.931, 19.709], [7.152, 7.724, 21.978], [4.68, 4.22, 19.364], [1.901, 0.722, 21.972], [9.68, 0.724, 21.786], [9.64, 2.474, 23.741], [6.827, 9.474, 23.792], [1.898, 4.226, 21.966], [3.016, 9.472, 22.256], [4.385, 9.475, 23.729], [9.801, 0.766, 19.683], [2.099, 9.515, 18.616], [0.435, 0.722, 23.367], [9.679, 4.226, 21.787], [5.678, 7.723, 23.364], [2.435, 2.114, 15.947], [0.436, 4.223, 23.368], [6.19, 7.647, 18.208], [0.433, 7.721, 23.37], [0.569, 9.55, 20.015], [1.582, 5.969, 23.79], [8.39, 0.597, 18.215], [1.583, 2.476, 23.783], [7.186, 3.954, 15.188], [3.269, 2.559, 20.072], [7.25, 2.986, 17.029], [3.018, 5.974, 22.259], [8.268, 9.474, 22.268], [4.385, 2.474, 23.728], [9.911, 4.088, 19.629], [6.826, 2.473, 23.788], [8.512, 6.131, 20.094], [5.802, 2.488, 19.28], [8.27, 2.473, 22.266], [10.069, 7.731, 19.748], [3.017, 2.475, 22.254], [0.882, 4.053, 17.953], [8.655, 2.448, 20.226], [9.68, 7.721, 21.786], [1.026, 7.85, 18.242], [1.745, 5.974, 18.005], [7.359, 9.394, 18.453], [4.427, 7.722, 21.776], [7.881, 6.892, 12.515], [9.752, 4.341, 15.08], [10.43, 9.015, 13.554], [8.472, 4.229, 18.235], [9.399, 0.265, 13.551], [8.532, 9.365, 20.158], [2.778, 0.46, 14.942], [9.604, 0.292, 16.134], [8.939, 2.476, 16.244], [6.801, 9.588, 16.456], [1.335, 4.142, 11.274], [5.062, 7.317, 16.007], [3.083, 4.056, 15.659], [5.21, 2.221, 11.33], [4.355, 9.992, 15.648], [2.816, 5.786, 12.682], [3.434, 3.757, 17.733], [6.383, 0.422, 14.238], [7.354, 0.501, 11.89], [6.52, 3.859, 12.597]]}, "structure_after_r2SCAN": {"cell_angstrom": [10.5, 10.5, 29.0], "elements": "O O O O Si Si O Si Si Si Si O O Si O O O O Si O O O Si O O O Si Si O Si Si Si Si O O O O Si O O O Si O Si O O O O Si O O O O O O Si Si O Si O O O O O Si O O O O Si O O Hf O O O O O O O O O O O O O O Hf O Hf O Hf O O Hf O O O O O Hf Hf O Hf O O O O O Hf O Hf Hf Hf O Hf O Hf O Hf O O O O O O Hf Hf Hf O Hf O O O Hf Hf Hf O O O O Hf Hf O Sn Sr Sn O O O Sn Sr O O O Sr Sn Sr O O O O O O", "tags": "11100110101111110100100100100100010101110111101110000011010011101010010111211112112221122211221212112121222222211222121212121112221211212112111211111111111111111111", "positions_angstrom": [[1.729, 3.807, 13.936], [9.134, 7.979, 17.527], [1.783, 0.866, 9.62], [1.158, 9.436, 7.286], [10.282, 9.322, 8.092], [6.278, 4.243, 14.059], [2.879, 8.184, 12.387], [3.871, 9.848, 6.6], [2.296, 4.051, 12.41], [7.702, 5.45, 6.551], [3.316, 0.431, 9.316], [4.209, 6.899, 10.692], [1.548, 6.601, 10.534], [5.967, 0.034, 15.523], [5.293, 9.186, 12.244], [3.32, 3.001, 11.873], [6.388, 6.367, 6.352], [9.891, 1.0, 10.843], [8.786, 3.986, 8.944], [4.925, 8.612, 6.43], [10.206, 4.738, 9.232], [4.45, 1.598, 8.921], [5.206, 7.167, 7.113], [3.496, 0.33, 13.102], [5.641, 7.363, 8.678], [8.546, 9.056, 5.512], [2.85, 6.79, 11.51], [4.771, 2.083, 7.408], [7.656, 3.997, 5.817], [1.135, 5.115, 9.915], [1.164, 9.407, 5.674], [3.706, 4.853, 8.008], [9.131, 0.048, 5.915], [4.915, 4.923, 9.164], [3.899, 6.18, 7.072], [8.106, 3.508, 10.336], [9.299, 10.493, 7.544], [8.147, 3.682, 11.958], [7.372, 8.422, 13.404], [6.411, 5.862, 13.804], [9.624, 7.906, 7.631], [8.95, 0.86, 12.152], [9.706, 8.057, 14.908], [6.689, 9.731, 12.831], [3.841, 10.274, 10.665], [0.422, 7.996, 5.266], [1.225, 9.923, 11.878], [6.788, 6.268, 10.847], [5.483, 6.313, 9.901], [3.931, 3.467, 7.176], [6.352, 2.299, 7.276], [4.395, 0.877, 6.365], [0.125, 0.099, 5.208], [2.744, 9.601, 5.415], [5.928, 1.355, 16.389], [0.662, 0.058, 10.523], [9.46, 7.758, 5.996], [0.233, 6.043, 16.311], [7.792, 2.586, 6.622], [8.871, 6.288, 5.775], [8.863, 4.97, 12.58], [8.819, 2.387, 12.651], [6.173, 4.253, 17.486], [8.246, 1.367, 5.633], [3.713, 9.565, 12.117], [8.867, 2.793, 7.833], [4.771, 3.718, 14.304], [2.251, 5.004, 8.707], [7.91, 5.144, 8.157], [9.489, 7.047, 16.15], [3.472, 9.816, 8.188], [0.061, 9.342, 9.645], [2.128, 2.175, 18.016], [3.578, 7.8, 17.662], [1.719, 9.306, 23.405], [3.447, 0.469, 17.815], [1.357, 9.53, 14.778], [3.126, 5.722, 15.968], [8.12, 6.19, 16.097], [6.962, 5.808, 23.408], [3.443, 9.247, 19.831], [3.392, 5.758, 19.369], [2.034, 7.555, 21.589], [9.777, 9.311, 23.356], [9.774, 5.815, 23.363], [9.645, 7.556, 12.119], [0.728, 2.24, 19.482], [5.814, 0.558, 22.977], [4.564, 4.065, 21.395], [8.406, 5.811, 21.886], [5.863, 9.493, 19.204], [4.777, 7.457, 19.233], [4.564, 0.558, 21.39], [7.29, 4.06, 21.592], [7.43, 5.673, 18.064], [7.289, 0.559, 21.592], [5.91, 5.699, 19.539], [4.52, 5.818, 23.354], [0.657, 5.789, 19.373], [0.847, 0.438, 17.669], [5.818, 4.059, 22.98], [4.787, 0.696, 19.332], [7.288, 7.56, 21.595], [4.843, 3.989, 19.08], [2.037, 0.558, 21.588], [9.816, 0.559, 21.402], [9.776, 2.309, 23.357], [6.963, 9.31, 23.408], [2.035, 4.062, 21.583], [3.152, 9.307, 21.872], [4.521, 9.31, 23.345], [9.89, 0.648, 19.319], [2.169, 9.367, 18.322], [0.572, 0.557, 22.983], [9.815, 4.062, 21.403], [5.814, 7.559, 22.981], [2.397, 1.951, 15.751], [0.572, 4.058, 22.984], [6.332, 7.434, 17.806], [0.569, 7.556, 22.987], [0.688, 9.399, 19.711], [1.718, 5.804, 23.406], [8.326, 0.521, 17.923], [1.719, 2.311, 23.4], [7.286, 3.632, 15.122], [3.399, 2.334, 19.708], [7.495, 2.551, 17.013], [3.155, 5.809, 21.875], [8.404, 9.31, 21.884], [4.521, 2.31, 23.344], [10.132, 3.986, 19.259], [6.963, 2.309, 23.404], [8.654, 5.987, 19.678], [5.962, 2.231, 19.071], [8.406, 2.309, 21.883], [10.178, 7.597, 19.37], [3.153, 2.311, 21.87], [1.132, 3.945, 17.624], [8.778, 2.331, 19.806], [9.817, 7.556, 21.402], [1.104, 7.758, 17.868], [1.978, 5.961, 17.684], [7.46, 9.192, 18.093], [4.564, 7.558, 21.392], [7.844, 6.71, 12.523], [9.831, 4.082, 15.065], [10.64, 8.808, 13.25], [8.758, 4.088, 17.804], [9.514, -0.014, 13.37], [8.655, 9.203, 19.758], [2.864, 0.24, 14.954], [9.685, -0.065, 15.872], [9.092, 2.112, 16.025], [7.004, 9.443, 16.084], [1.149, 4.16, 11.226], [5.183, 7.255, 15.609], [3.181, 3.844, 15.426], [5.166, 1.888, 11.692], [4.509, 9.746, 15.447], [2.9, 5.587, 12.558], [3.66, 3.504, 17.422], [6.369, 0.364, 13.96], [7.494, 0.174, 11.729], [6.606, 3.641, 12.503]]}, "run_times": ["melt and quench of 2 cells with the learned potential PET-MAD, 64 runs (164 atoms): 2,154 to 6,388 s each on 4 vCPUs (AMD EPYC, Intel Xeon).", "r²SCAN relaxation, 127 runs (164 atoms): 113 to 1,072 s each on 16 vCPUs (AMD EPYC, Intel Xeon).", "HSE06 single point, 3 runs (164 atoms): 432 to 1,224 s each on 16 vCPUs (AMD EPYC, Intel Xeon)."]}